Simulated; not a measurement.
{"property": "core-level binding energies and their shifts (XPS)", "surface": "hydroxylated α-Al₂O₃(0001), with 15.3 bridging OH per nm²", "species": "What this step leaves on the surface.", "step": "First ligand exchange, on hydroxylated α-Al₂O₃(0001), with 15.3 bridging OH per nm²: VOCl₃ binds at O–H and loses Cl as HCl", "equation": "O–H* + VOCl₃ → O–VOCl₂* + HCl", "notation": "A star marks what is bound to the surface.", "molecules": ["VOCl₃, trichlorooxovanadium", "HCl, hydrogen chloride"], "structure_from": "r²SCAN+rVV10 in our DFT code relaxed it, after a search with a learned potential. In that functional the step's energy is -0.98 eV, where a negative one is downhill. That doesn't show that the step occurs, and the product may have lower forms.", "series": ["Core levels after a step on several surfaces: VOCl₃ binds at X–H and loses Cl as HCl, changing the surface", "Core levels after a step on hydroxylated α-Al₂O₃(0001), with 15.3 bridging OH per nm²: MOCl₃ binds at O–H and loses Cl as HCl, changing the central atom M", "Core levels after a step on hydroxylated α-Al₂O₃(0001), with 15.3 bridging OH per nm²: VOL₃ binds at O–H and loses L as HL, changing the ligand L", "Core levels after a step on hydroxylated α-Al₂O₃(0001), with 15.3 bridging OH per nm²: a precursor of V binds at O–H and loses Cl as HCl, changing the rest of the precursor"], "slab": "The slab was cut from the bulk crystal, with 4 Al–O₃–Al layers, of which the lowest is held. Each outer Al was replaced by three H. Its back is bare and relaxed. Here its cell has 49 Al, 85 O, 20 H, V and 2 Cl in all, on 1.37 nm², which makes 0.73 of the added species per nm².", "definition": "A binding energy is the energy that takes one electron out of that atom's core shell, with the other electrons relaxed and the nuclei held, as in the main line of an X-ray photoelectron spectrum (XPS). It counts from the clean face's vacuum level, with the substrate's own lines held where they are on the clean face, as spectra are aligned in practice. A measured spectrum counts from the sample's Fermi level, and so lies several eV lower, so it's the distances between the lines here, the substrate's included, that compare with one. A shift is this line less the other, so that a positive one is a higher binding energy. Its initial-state part is the change in the depth of the shell's Kohn–Sham level without a hole, and its final-state part is the rest, which is negative where the hole is better screened. Satellites, multiplets and vibrations are left out.", "method": "Plane-wave PAW DFT in VASP 6.6.1, in r²SCAN, HSE06 and PBEsol, all on that one structure, with a cutoff of 450 eV, real-space projectors, Gaussian smearing of 0.05 eV, the Γ point, and the Coulomb kernel cut off across the vacuum. The PAW files are Al_GW, O, H, V_sv and Cl_GW. Each energy is the difference of two self-consistent total energies, with and without the hole (ΔSCF). The hole is spherical and has no spin, and the rest of the core is frozen. The runs have no spin. The electron leaves the slab. Our own classical correction turns the thin slab, with a hole in every cell, into a thick solid with one hole. It treats the hole as a charge in a layered dielectric (after Komsa and Pasquarello, Phys. Rev. Lett. 110, 095505, 2013), whose permittivity is the slab's own answer to a field in r²SCAN. With a hole the bands' fillings are held, with few or no empty bands, so VASP's warnings of too few bands and of their order are expected. The energy is minimised until a step gains under 3 meV, or for at most 16 steps (twice, if those still gain over 30), in PBEsol from the ground state's orbitals, and then in each other functional from the last one's. That aims at the state which grows out of the ground state, though where the hole pulls an empty level down, electrons can drift into it. Charges are Bader's, from critic2, and count the hole's own. They're only a rough guide to a shift, since a hole makes its atom's basin swell, and the border between two atoms of one element moves easily. So a species' gain of Bader electrons overstates what the hole draws from the slab, most of all where its atom is bonded to the surface. A bond here is a distance within about 0.4 Å of the sum of two covalent radii.", "scale": "The calculation gives only differences, so each functional is made to match one measured line of each element, which no shift depends on: V 2p3/2 at 512.1 eV from the Fermi level in vanadium (as given by the X-Ray Data Booklet), with HSE06 made to match r²SCAN on VOCl3 gas instead; Cl 2p3/2 at 207.39 eV in HCl gas (as given by Beach, 1985); O 1s at 539.9 eV in H2O gas (as given by Ozaki et al., 2016); Al 2p3/2 at 72.7 eV from the Fermi level in aluminium (as given by Preobrajenski et al., 2021), with HSE06 made to match r²SCAN on AlCl3 gas instead. ", "known_errors": "Our lab check was on OH, water and small molecules on oxides, half of them on TiO₂. r²SCAN missed 14 measured shifts between two lines of one element in one sample by 0.30 eV on average, or 11% of their mean size (HSE06 by 0.31 eV and PBEsol by 0.29 eV), and by 1.1 at most, and had the right sign in 14 of the 14 of 0.2 eV or more. It missed 4 distances between lines of unlike elements by 0.34 eV on average, or 0.16% (HSE06 by 0.26 eV and PBEsol by 0.53 eV), and by 0.5 at most. That met our own marks. It had no case like this one, with such a species on this sort of substrate, so these values' errors may be larger. A transition metal's own line in a compound is less sure: r²SCAN missed 6 measured shifts of Ti, Cr, Fe and Co between gases by 0.45 eV on average, or 18% (HSE06 by 0.30 eV). The scale of V and Al is set in a metallic crystal, and carries over to other materials less well. On such scales r²SCAN's binding energies of gases were off from measurements by -0.1 to +0.1 eV for Sn, -1.2 to -0.3 eV for Ti, -1.1 to -0.3 eV for Cr, +0.3 to +0.4 eV for Fe and +0.2 to +0.9 eV for Co (at most 0.3%), and no other element was tested. A distance between such a line and another element's has that error too, and shifts between like compounds should be surer. On the molecules by which we chose the PAW files, r²SCAN's shifts differed on average from those of all-electron PySCF, whose whole core relaxes, by 0.21 eV for V (5%; 2 molecules; 0.01 eV in the final-state part alone), 0.09 eV for Cl (3%; 7 molecules; 0.03 eV in the final-state part alone), 0.03 eV for O (2%; 8 molecules; 0.05 eV in the final-state part alone) and 0.15 eV for Al (6%; 6 molecules; 0.09 eV in the final-state part alone). In tests on a few insulators and semiconductors, a line moved by 0.03 eV on average and 0.16 at most with the holes twice as far apart, at the same coverage (21 holes, in PBEsol); by 0.03 eV on average and 0.10 at most with a thicker slab (9 holes, in PBEsol); by 0.01 eV on average and 0.08 at most with a finer k-mesh (15 holes, in PBEsol); by 0.03 eV on average and 0.13 at most with a cutoff of 600 eV and exact projectors (9 holes, in r²SCAN). Between our thin slabs of one compound, the distance of the substrate's own lines from each other varies by up to about 0.4 eV (0.7 in SrTiO₃). No shift of a surface species from a free molecule was checked against measurements, and such a one also has the error of the face's vacuum level. The lines are for this coverage, and include the field of the species in the other cells. In three PBEsol tests outside metals, a quarter of the coverage moved a line by 0.14 to 0.37 eV, or 14 to 27% of the species' change to the vacuum level. A line also depends on its structure: bonds 0.02 Å shorter moved one molecule's Hf 4f by 0.22 eV.", "substrate": {"about": "Its own lines are of a hole on one atom near the clean slab's middle, which is only 4 Å under its outermost atoms, moved by their initial-state shifts to the mean of that element's atoms there.", "binding_energy_eV": {"Al 2p3/2": {"r²SCAN": 77.52, "HSE06": 77.42, "PBEsol": 77.28}, "O 1s": {"r²SCAN": 534.24, "HSE06": 534.16, "PBEsol": 534.34}}, "standard_deviation_of_those_atoms'_levels_in_r²SCAN_eV": {"Al": 0.13, "O": 0.04}, "electronic_permittivity_in_the_slab's_middle_in_r²SCAN": 3.1, "change_of_the_vacuum_level_from_the_clean_face's_in_r²SCAN_eV": 1.34}, "lines": [{"line": "V 2p3/2", "atom": "V1", "which_is": "V in Cl2OV, bonded to O and 2 Cl, and to 3 O of the surface", "atoms_like_it_with_itself": 1, "bond_lengths_ang": {"O": [1.58], "Cl": [2.24, 2.29], "surface O": [1.79, 2.15, 2.31]}, "height_over_the_clean_face's_outermost_heavy_atom_ang": 1.5, "rerun": "So r²SCAN and HSE06 were run again from r²SCAN's own ground state, which stops sooner, with less of that transfer, and those are the values here. Where a transfer is real, the first value may be the better one. PBEsol's correction for the images takes the new dipole too. At first r²SCAN gave 520.92 eV.", "doubt": "Its energy was slow to settle, probably as electrons drifted into a level that the hole pulls down. So every functional's value may include some or all of that transfer, and a measured line may be split, or lie higher. ", "binding_energy_eV": {"r²SCAN": 521.12, "HSE06": 521.32, "PBEsol": 520.56}, "shifts": [{"from": "free VOCl3's V bonded to O and 3 Cl", "eV": {"r²SCAN": -3.31, "HSE06": -3.11, "PBEsol": -3.36}, "initial-state_part_in_r²SCAN_eV": -1.74, "final-state_part_in_r²SCAN_eV": -1.57}], "in_r²SCAN": {"bader_charge_without_and_with_the_hole_e": [2.15, 1.82], "species'_gain_of_bader_electrons_with_the_hole": 0.67, "correction_for_the_hole's_images_already_included_eV": 2.26}}, {"line": "Cl 2p3/2", "atom": "Cl2", "which_is": "Cl in Cl2OV, bonded to V", "atoms_like_it_with_itself": 1, "bond_lengths_ang": {"V": [2.29]}, "hydrogen_bonds": ["accepted from O, 2.38 Å from the H"], "height_over_the_clean_face's_outermost_heavy_atom_ang": 2.6, "binding_energy_eV": {"r²SCAN": 202.14, "HSE06": 202.18, "PBEsol": 202.19}, "shifts": [{"from": "free VOCl3's Cl bonded to V", "eV": {"r²SCAN": -4.09, "HSE06": -4.08, "PBEsol": -4.05}, "initial-state_part_in_r²SCAN_eV": -3.1, "final-state_part_in_r²SCAN_eV": -0.99}], "in_r²SCAN": {"bader_charge_without_and_with_the_hole_e": [-0.58, 0.07], "species'_gain_of_bader_electrons_with_the_hole": 0.26, "correction_for_the_hole's_images_already_included_eV": 2.44}}, {"line": "Cl 2p3/2", "atom": "Cl3", "which_is": "Cl in Cl2OV, bonded to V", "atoms_like_it_with_itself": 1, "bond_lengths_ang": {"V": [2.24]}, "hydrogen_bonds": ["accepted from O, 2.35 Å from the H"], "height_over_the_clean_face's_outermost_heavy_atom_ang": 2.7, "binding_energy_eV": {"r²SCAN": 202.6, "HSE06": 202.65, "PBEsol": 202.62}, "shifts": [{"from": "free VOCl3's Cl bonded to V", "eV": {"r²SCAN": -3.63, "HSE06": -3.61, "PBEsol": -3.62}, "initial-state_part_in_r²SCAN_eV": -2.66, "final-state_part_in_r²SCAN_eV": -0.97}], "in_r²SCAN": {"bader_charge_without_and_with_the_hole_e": [-0.56, 0.08], "species'_gain_of_bader_electrons_with_the_hole": 0.26, "correction_for_the_hole's_images_already_included_eV": 2.46}}, {"line": "O 1s", "atom": "O4", "which_is": "O in Cl2OV, bonded to V", "atoms_like_it_with_itself": 1, "bond_lengths_ang": {"V": [1.58]}, "hydrogen_bonds": ["accepted from O, 2.04 Å from the H"], "height_over_the_clean_face's_outermost_heavy_atom_ang": 2.2, "doubt": "Its energy was slow to settle, probably as electrons drifted into a level that the hole pulls down. So every functional's value may include some or all of that transfer, and a measured line may be split, or lie higher. ", "binding_energy_eV": {"r²SCAN": 534.95, "HSE06": 535.13, "PBEsol": 535.0}, "shifts": [{"from": "the substrate's own line", "eV": {"r²SCAN": 0.71, "HSE06": 0.97, "PBEsol": 0.66}, "initial-state_part_in_r²SCAN_eV": 1.86, "final-state_part_in_r²SCAN_eV": -1.15}, {"from": "free VOCl3's O bonded to V", "eV": {"r²SCAN": -3.51, "HSE06": -3.46, "PBEsol": -3.52}, "initial-state_part_in_r²SCAN_eV": -2.27, "final-state_part_in_r²SCAN_eV": -1.24}], "in_r²SCAN": {"bader_charge_without_and_with_the_hole_e": [-0.73, -0.5], "species'_gain_of_bader_electrons_with_the_hole": 0.39, "correction_for_the_hole's_images_already_included_eV": 2.36}}, {"line": "O 1s", "atom": "O5", "which_is": "surface O bonded to H and 2 Al, and to V of the species", "atoms_like_it_with_itself": 2, "bond_lengths_ang": {"H": [0.98], "Al": [1.85, 1.95], "species V": [2.31]}, "hydrogen_bonds": ["donated to O, 2.15 Å from the H", "donated to O, 2.05 Å from the H"], "height_over_the_clean_face's_outermost_heavy_atom_ang": 0.0, "binding_energy_eV": {"r²SCAN": 535.71, "HSE06": 535.68, "PBEsol": 535.68}, "shifts": [{"from": "the substrate's own line", "eV": {"r²SCAN": 1.47, "HSE06": 1.52, "PBEsol": 1.34}, "initial-state_part_in_r²SCAN_eV": 0.99, "final-state_part_in_r²SCAN_eV": 0.48}], "in_r²SCAN": {"bader_charge_without_and_with_the_hole_e": [-1.5, -0.93], "range_of_the_like_atoms'_initial-state_shifts_from_this_one_eV": [0.0, 0.34], "correction_for_the_hole's_images_already_included_eV": 2.22}}, {"line": "O 1s", "atom": "O6", "which_is": "surface O bonded to 2 Al, and to V of the species", "atoms_like_it_with_itself": 1, "bond_lengths_ang": {"Al": [1.85, 1.96], "species V": [1.79]}, "hydrogen_bonds": ["accepted from O, 2.28 Å from the H"], "height_over_the_clean_face's_outermost_heavy_atom_ang": 0.0, "binding_energy_eV": {"r²SCAN": 534.37, "HSE06": 534.34, "PBEsol": 534.47}, "shifts": [{"from": "the substrate's own line", "eV": {"r²SCAN": 0.13, "HSE06": 0.19, "PBEsol": 0.13}, "initial-state_part_in_r²SCAN_eV": 0.83, "final-state_part_in_r²SCAN_eV": -0.7}], "in_r²SCAN": {"bader_charge_without_and_with_the_hole_e": [-1.29, -0.82], "correction_for_the_hole's_images_already_included_eV": 2.29}}], "agreement_of_the_functionals": {"shifts_whose_sign_they_agree_on": 7, "shifts_whose_sign_they_disagree_on": 0, "their_mean_span": "0.13 eV, or 5% of the shifts' mean size"}, "clean_face's_top_atoms'_binding_energies_in_r²SCAN_eV": ["O bonded to H and 2 Al, 0.0 Å deep: 535.89", "O bonded to 4 Al, 2.2 Å deep: 534.48"], "structure": {"about": "In Å, with z along the outward normal. The atoms with lines are numbered, and the rest of the species and the slab's nearest atoms follow.", "cell_ang": [[12.576, 0.0, 0.0], [-6.288, 10.891, 0.0], [0.0, 0.0, 20.0]], "atoms": ["V1 0.00 0.00 0.00", "Cl2 1.66 1.14 1.10", "Cl3 0.32 -1.87 1.19", "O4 -1.26 0.61 0.73", "O5 1.70 -0.41 -1.50", "O6 -0.73 -0.73 -1.46", "H 2.46 0.20 -1.42", "Al -2.31 -0.42 -2.39", "Al 2.15 -1.97 -2.40", "Al 0.38 0.10 -2.85", "H -2.75 1.07 -0.60", "O 0.12 1.56 -1.48", "H -1.04 -2.99 -1.44", "H 1.10 -3.15 -0.62", "H 2.88 2.23 -0.62", "H -0.78 1.95 -1.49", "O -1.21 0.54 -3.66", "O 0.79 -1.50 -3.67", "H -2.98 -1.83 -0.64", "O -2.69 1.13 -1.55", "O 3.28 -1.01 -3.63", "O 1.55 1.25 -3.66", "O -2.02 -1.86 -3.62", "O 0.99 -3.07 -1.57", "O -3.39 -1.54 -1.46", "O 3.67 -2.41 -1.53", "O 2.80 2.22 -1.58", "O 4.60 0.03 -1.51", "H 3.82 -2.22 -0.60", "O -1.82 -3.56 -1.48"]}, "run_times": ["the ground state of a slab in VASP, in PBEsol and then r²SCAN and then HSE06, with its answer to a field (157 atoms): 1,673 s on 16 vCPUs (Intel Xeon).", "a core hole of a slab in VASP, in PBEsol and then r²SCAN and then HSE06, 6 runs (157 atoms): 882 to 1,683 s each on 16 vCPUs (AMD EPYC, Intel Xeon).", "a core hole of a slab in VASP, in r²SCAN and then HSE06 (157 atoms): 1,534 s on 16 vCPUs (AMD EPYC)."]}